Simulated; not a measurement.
{"formula": "C24H30Ho2O18P6", "space_group": "P-1", "property": "band gap under pressure", "method": {"name": "r²SCAN+rVV10, from cells of slightly less and more volume with the shape and atoms relaxed, at 0 K", "program": "our DFT code", "known_error": "In our tests of r²SCAN on nine mostly stiff crystals without moments, the gap's dE/d ln V was on average 1.0 eV from the measured one and its dE/dP 7 meV per GPa, though a soft crystal's error per GPa can be many times that; none of those tests used our PAW files with 4f in the core."}, "notes": ["With 4f held in the core, the band edges are those of the other electrons, and the real crystal may have a 4f level between them.", "The remaining notes are on the crystal's structure and ground state.", "Ho is calculated as trivalent, with its 4f electrons held in the core, so their moment and levels are left out. Its PAW file is pslibrary's, regenerated with an added f projector that was set by agreement with VASP.", "The gap in r²SCAN+rVV10 is usually too narrow, but the 4f levels that are left out, above all Pr's and Tb's, can really lie inside a wide gap, and make the real one narrower still."], "structure": {"cell": {"a": 8.88, "b": 9.276, "c": 12.012, "alpha": 67.93, "beta": 70.11, "gamma": 65.03}, "sites": [["Ho", "2i", 0.1601, 0.1994, 0.0061], ["H", "2i", 0.0364, 0.7506, 0.4955], ["H", "2i", 0.1015, 0.9355, 0.781], ["H", "2i", 0.0885, 0.8644, 0.6084], ["H", "2i", 0.1269, 0.3937, 0.316], ["H", "2i", 0.1696, 0.5385, 0.6972], ["H", "2i", 0.1821, 0.0794, 0.4355], ["H", "2i", 0.2465, 0.7406, 0.3051], ["H", "2i", 0.2926, 0.592, 0.2285], ["H", "2i", 0.3042, 0.2518, 0.6014], ["H", "2i", 0.3306, 0.8383, 0.9969], ["H", "2i", 0.3833, 0.4271, 0.7068], ["H", "2i", 0.3693, 0.956, 0.7034], ["H", "2i", 0.4153, 0.6584, 0.8953], ["H", "2i", 0.3983, 0.47, 0.4334], ["H", "2i", 0.42, 0.1842, 0.3158], ["C", "2i", 0.0195, 0.6405, 0.4979], ["C", "2i", 0.0718, 0.4407, 0.3966], ["C", "2i", 0.0929, 0.5831, 0.3932], ["C", "2i", 0.1899, 0.6753, 0.2804], ["C", "2i", 0.2214, 0.8369, 0.561], ["C", "2i", 0.2844, 0.5485, 0.704], ["C", "2i", 0.2736, 0.9585, 0.4646], ["C", "2i", 0.3387, 0.6806, 0.5989], ["C", "2i", 0.4379, 0.2268, 0.5567], ["C", "2i", 0.4442, 0.9289, 0.4051], ["C", "2i", 0.5008, 0.9381, 0.698], ["C", "2i", 0.5092, 0.6509, 0.5387], ["P", "2i", 0.056, 0.8292, 0.1767], ["P", "2i", 0.2397, 0.5809, 0.8518], ["P", "2i", 0.4871, 0.0647, 0.1548], ["O", "2i", 0.0171, 0.2557, 0.8662], ["O", "2i", 0.0891, 0.0547, 0.7444], ["O", "2i", 0.0993, 0.7474, 0.8596], ["O", "2i", 0.157, 0.9326, 0.0729], ["O", "2i", 0.1911, 0.4386, 0.9494], ["O", "2i", 0.3029, 0.1143, 0.1522], ["O", "2i", 0.3959, 0.0951, 0.8781], ["O", "2i", 0.4137, 0.5796, 0.8586], ["O", "2i", 0.4405, 0.7915, 0.9403]], "relaxed_in": "r²SCAN+rVV10", "starting_structure": "a measured one from the Crystallography Open Database"}, "values": {"gap_slope_with_pressure_meV_per_GPa": -75.2, "gap_slope_with_log_volume_eV": 1.33, "least_direct_gap_slope_with_log_volume_eV": 1.3, "hydrostatic_bulk_modulus_GPa": 17.7}, "ground_state": {"method": "r²SCAN+rVV10", "program": "our DFT code", "energy_above_hull_meV_per_atom": 85, "band_gap_eV": 4.14, "magnetic_order_without_4f_moments": "none"}, "notes_on_the_results": {"notes": ["With 2% less and more volume (steps of 0.02 in ln V), and the shape and atoms relaxed, the pressure changes by +0.37 and −0.34 GPa, which is a bulk modulus of 17.7 GPa. Each 1% of volume changes a by 0.44%, b by 0.36% and c by 0.27%, and the angles too.", "The r²SCAN+rVV10 gap changes by −25 meV when squeezed and by +28 meV when stretched, so dE/d ln V is 1.33 eV and dE/dP is −75.2 meV per GPa.", "The least direct gap changes by −25 meV when squeezed and by +27 meV when stretched, so its dE/d ln V is 1.30 eV and its dE/dP is −73.2 meV per GPa."]}, "run_times": {"this_property": ["Our DFT code, r²SCAN+rVV10 relaxation in a fixed cell, 11 runs (80 atoms, 60 k-points): from 55 s (4 steps) to 9.3 min (9 steps) on 16 vCPUs, summing to 31 min.", "Our DFT code, r²SCAN+rVV10 single point with band energies, 3 runs (80 atoms, 12 k-points, bands at 65 k-points): 39 to 48 s each on 16 vCPUs, summing to 2.2 min.", "Together these used 8.8 vCPU-hours."]}}